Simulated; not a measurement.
{"material": "amorphous Ta₀.₇Lu₀.₃O₂.₂ on SiGe", "family": "amorphous insulators on silicon, germanium and other cubic channels", "design": {"channel": "SiGe", "host": "Ta", "guest": "Lu", "share": 0.3, "nitrogen": 0}, "what": "one periodic stack of amorphous Ta₀.₇Lu₀.₃O₂.₂ and SiGe(001), with two interfaces", "formula": "Lu11Ta25Ge44O95Si44", "method": "A stack is periodic, with two abrupt interfaces on SiGe(001), and has no native oxide, interlayer, hydrogen or fixed charge. The insulator has just enough extra anions to take the electrons of the faces' cut bonds. The channel is an unstrained, ordered cell of eight atoms, and not a random alloy. The insulator was melted and quenched between the faces by the learned potential PET-MAD, with every mass set to 25 u, under restraints that keep the channel whole, its back bonds free of anions, the anions apart and the film unpolarised. Then r²SCAN relaxed it for up to about eight steps at one k-point, with the channel's inner planes held, and lined up the two sides by the potentials at their atoms. The insulator's edges are medians over 5 cells of the glass alone, which PET-MAD quenched and r²SCAN relaxed. They are from PBE0 with 1/ε∞ of exact exchange, in one snapshot of PET-MAD's zero-point and 300 K vibrations. The channel's edges are HSE06's at r²SCAN's lattice, with the valence edge raised as spin–orbit coupling raises r²SCAN's. The code is our DFT code, but for the channel's lattice and spin–orbit shift and the glass's ε∞, which are VASP's.", "check_against_measurements": {"summary": "This method failed its check, against internal photoemission from one group on 12 channels and photoemission from seven groups on silicon. Between channels, a change in the insulator's conduction edge over the channel's valence edge was 0.68 eV off (root mean square), where 0.5 was allowed and predicting no change gives 0.70. A change of insulator was 0.69 eV off for electrons, against 0.64, and 0.87 for holes, against 0.92. Without silica, both were about twice as far off as predicting no change. Against internal photoemission, the conduction edges of insulators other than silica lay 0.5 eV too low on silicon, on average, and 0.5 eV too high on germanium. Barriers for holes were 0.7 eV too high on average, and Al₂O₃'s and HfO₂'s on silicon 0.9 to 2.3 eV too high. Nine of the alloy channels weren't compared, SiGe among them. The channel's gap, which the barrier for electrons subtracts, is unchecked, as are the density, the permittivity and the bonds.", "properties": {}}, "caveats": ["The potential feels no long-range field, and it sets where the ions near the interface end up, and so the interface's dipole. Melting eight pairs again in r²SCAN moved their mean barriers by up to 0.7 eV, and the standard errors leave that out.", "A stack has a gap if r²SCAN gives it over 0.3 eV at its one k-point. The others are averaged in, and the mean is unsound if they are the majority.", "By our own rule, a cell is partly crystallised if its cations' strongest Bragg peak is over half a perfect crystal's. Glassy ones have 0.15 to 0.4 of it, and some lie between.", "The hybrid's gaps of these glasses can miss those of real films by about 2 eV either way. Silica's is 9.9 eV against a measured 8.9 (Afanas'ev and Stesmans, 2000)."], "this_stack": {"electron_barrier_ev": 1.216, "hole_barrier_ev": 3.501, "r2scan_gap_at_one_k_point_ev": 1.031}, "mean_of_all_stacks": {"electron_barrier_ev": 1.178, "hole_barrier_ev": 3.538, "percent_with_a_gap": 100.0}, "partly_crystallised": false, "strongest_bragg_peak_of_the_cations": 0.209, "mean_atom_of_the_channel_faces": {"bonds_to_insulator_anions": 2.062, "bonds_to_insulator_cations": 0.0, "bonds_along_the_face": 0.0, "share_with_under_four_bonds": 0.0}, "largest_force_left_ev_angstrom": 0.074, "quench_ps": 13.8, "structure_from_learned_potential": {"lattice_angstrom": [[11.106, 0.0, 0.0], [0.0, 11.106, 0.0], [0.0, 0.0, 31.38]], "sites_fractional": [["Si", 0.0038, 0.9143, 0.4684], ["Ge", 0.2604, 0.2814, 0.4419], ["Si", 0.9722, 0.4781, 0.4427], ["Ge", 0.2774, 0.7676, 0.4366], ["Si", 0.4761, 0.9843, 0.4449], ["Ge", 0.7706, 0.2646, 0.4399], ["Si", 0.4761, 0.4859, 0.4371], ["Ge", 0.7629, 0.775, 0.4408], ["Si", 0.1126, 0.3798, 0.3974], ["Ge", 0.375, 0.1264, 0.4007], ["Si", 0.1136, 0.8797, 0.4036], ["Ge", 0.381, 0.6241, 0.3914], ["Si", 0.622, 0.376, 0.3983], ["Ge", 0.8997, 0.1111, 0.4035], ["Si", 0.617, 0.8859, 0.3988], ["Ge", 0.8772, 0.6259, 0.3989], ["Si", 0.9996, 0.2461, 0.3544], ["Ge", 0.2414, 0.0034, 0.3568], ["Si", 0.0038, 0.7506, 0.3557], ["Ge", 0.2418, 0.5, 0.3528], ["Si", 0.5016, 0.2486, 0.3549], ["Ge", 0.7521, 0.009, 0.3563], ["Si", 0.5089, 0.7538, 0.3529], ["Ge", 0.7452, 0.5034, 0.3544], ["Si", 0.1223, 0.125, 0.3097], ["Ge", 0.3778, 0.375, 0.3097], ["Si", 0.1223, 0.625, 0.3097], ["Ge", 0.3778, 0.875, 0.3097], ["Si", 0.6223, 0.125, 0.3097], ["Ge", 0.8778, 0.375, 0.3097], ["Si", 0.6223, 0.625, 0.3097], ["Ge", 0.8778, 0.875, 0.3097], ["Si", 0.0027, 0.0, 0.2654], ["Ge", 0.2472, 0.25, 0.2654], ["Si", 0.0027, 0.5, 0.2654], ["Ge", 0.2472, 0.75, 0.2654], ["Si", 0.5027, 0.0, 0.2654], ["Ge", 0.7472, 0.25, 0.2654], ["Si", 0.5027, 0.5, 0.2654], ["Ge", 0.7472, 0.75, 0.2654], ["Si", 0.1223, 0.375, 0.2212], ["Ge", 0.3778, 0.125, 0.2212], ["Si", 0.1223, 0.875, 0.2212], ["Ge", 0.3778, 0.625, 0.2212], ["Si", 0.6223, 0.375, 0.2212], ["Ge", 0.8778, 0.125, 0.2212], ["Si", 0.6223, 0.875, 0.2212], ["Ge", 0.8778, 0.625, 0.2212], ["Si", 0.0027, 0.25, 0.177], ["Ge", 0.2472, 0.0, 0.177], ["Si", 0.0027, 0.75, 0.177], ["Ge", 0.2472, 0.5, 0.177], ["Si", 0.5027, 0.25, 0.177], ["Ge", 0.7472, 0.0, 0.177], ["Si", 0.5027, 0.75, 0.177], ["Ge", 0.7472, 0.5, 0.177], ["Si", 0.1223, 0.125, 0.1327], ["Ge", 0.3778, 0.375, 0.1327], ["Si", 0.1223, 0.625, 0.1327], ["Ge", 0.3778, 0.875, 0.1327], ["Si", 0.6223, 0.125, 0.1327], ["Ge", 0.8778, 0.375, 0.1327], ["Si", 0.6223, 0.625, 0.1327], ["Ge", 0.8778, 0.875, 0.1327], ["Si", 0.0053, 0.9987, 0.0874], ["Ge", 0.2478, 0.2471, 0.0863], ["Si", 0.0015, 0.5017, 0.0889], ["Ge", 0.2514, 0.7442, 0.0895], ["Si", 0.5008, 0.9991, 0.0896], ["Ge", 0.7531, 0.2464, 0.0892], ["Si", 0.5062, 0.4963, 0.0895], ["Ge", 0.7498, 0.747, 0.0869], ["Si", 0.1167, 0.3755, 0.0447], ["Ge", 0.3857, 0.1246, 0.0426], ["Si", 0.1266, 0.8681, 0.0458], ["Ge", 0.3853, 0.6191, 0.0463], ["Si", 0.6279, 0.374, 0.0467], ["Ge", 0.8835, 0.1259, 0.0431], ["Si", 0.6099, 0.8644, 0.0461], ["Ge", 0.8848, 0.6261, 0.0416], ["Si", 0.9716, 0.284, 0.0007], ["Ge", 0.2815, 0.9628, 0.0041], ["Si", 0.0374, 0.7248, 0.0003], ["Ge", 0.2385, 0.5123, 0.0024], ["Si", 0.5329, 0.235, 0.0026], ["Ge", 0.7181, 0.0161, 0.0092], ["Si", 0.4832, 0.7498, 0.9975], ["Ge", 0.7577, 0.488, 0.9981], ["O", 0.2656, 0.2253, 0.9438], ["O", 0.4414, 0.1604, 0.7177], ["O", 0.6341, 0.2872, 0.5696], ["O", 0.1914, 0.8545, 0.6512], ["O", 0.3126, 0.0934, 0.6466], ["O", 0.1671, 0.694, 0.5765], ["Lu", 0.5888, 0.4289, 0.6119], ["O", 0.4569, 0.5755, 0.6278], ["O", 0.6662, 0.4611, 0.7601], ["O", 0.5056, 0.6784, 0.9542], ["Ta", 0.1066, 0.5936, 0.8179], ["O", 0.1294, 0.027, 0.5914], ["O", 0.675, 0.5776, 0.5733], ["O", 0.5041, 0.5793, 0.477], ["O", 0.1059, 0.4545, 0.661], ["O", 0.9715, 0.7748, 0.9586], ["O", 0.7182, 0.7133, 0.4917], ["O", 0.1451, 0.6359, 0.9839], ["O", 0.9485, 0.6199, 0.8381], ["Lu", 0.1152, 0.7097, 0.7004], ["O", 0.9974, 0.2391, 0.5695], ["O", 0.478, 0.9115, 0.7401], ["O", 0.0202, 0.0358, 0.4986], ["O", 0.4343, 0.695, 0.7788], ["Ta", 0.8173, 0.7264, 0.8289], ["O", 0.1088, 0.2269, 0.7584], ["O", 0.4304, 0.4635, 0.7205], ["Lu", 0.3227, 0.464, 0.6636], ["O", 0.8319, 0.788, 0.8899], ["Ta", 0.4311, 0.843, 0.8137], ["O", 0.2304, 0.5092, 0.5301], ["Lu", 0.6135, 0.6969, 0.6401], ["O", 0.7807, 0.6789, 0.7738], ["O", 0.868, 0.8823, 0.8152], ["Ta", 0.1255, 0.1118, 0.9347], ["O", 0.1086, 0.5892, 0.7525], ["O", 0.8854, 0.3433, 0.6373], ["O", 0.5611, 0.6701, 0.7136], ["O", 0.2816, 0.334, 0.8642], ["O", 0.3786, 0.8465, 0.9863], ["Ta", 0.005, 0.0782, 0.5574], ["O", 0.927, 0.2272, 0.824], ["O", 0.5593, 0.226, 0.7956], ["O", 0.4357, 0.4521, 0.5504], ["O", 0.6457, 0.0423, 0.5616], ["O", 0.5706, 0.9255, 0.8169], ["Ta", 0.0494, 0.3241, 0.6259], ["O", 0.9298, 0.6581, 0.5504], ["Ta", 0.8818, 0.8997, 0.9298], ["Ta", 0.46, 0.17, 0.6581], ["Lu", 0.0719, 0.4023, 0.7338], ["O", 0.7063, 0.818, 0.5829], ["O", 0.2164, 0.5933, 0.8612], ["Lu", 0.7901, 0.5634, 0.7169], ["O", 0.1161, 0.1162, 0.8776], ["O", 0.7001, 0.3957, 0.8562], ["Ta", 0.7214, 0.9943, 0.6146], ["O", 0.6248, 0.1309, 0.9863], ["Ta", 0.2635, 0.1842, 0.7376], ["O", 0.4258, 0.7174, 0.5569], ["Ta", 0.3865, 0.5971, 0.5212], ["Ta", 0.4179, 0.778, 0.7136], ["Ta", 0.0975, 0.657, 0.5249], ["Lu", 0.7515, 0.2946, 0.7975], ["O", 0.8653, 0.3734, 0.9872], ["O", 0.8613, 0.8895, 0.4621], ["O", 0.1975, 0.0343, 0.7179], ["Lu", 0.3541, 0.6454, 0.9092], ["O", 0.8806, 0.3875, 0.7202], ["Ta", 0.7643, 0.6945, 0.5484], ["O", 0.4247, 0.3187, 0.6327], ["Ta", 0.7826, 0.2615, 0.6821], ["Ta", 0.1503, 0.014, 0.6554], ["Ta", 0.3637, 0.3379, 0.9197], ["O", 0.7704, 0.9436, 0.7374], ["Ta", 0.2984, 0.3396, 0.5422], ["O", 0.4845, 0.3168, 0.9641], ["O", 0.7474, 0.9304, 0.962], ["O", 0.0344, 0.5446, 0.4824], ["O", 0.487, 0.2571, 0.8825], ["O", 0.6277, 0.2915, 0.6652], ["O", 0.0582, 0.8075, 0.4992], ["O", 0.5248, 0.0559, 0.485], ["O", 0.0565, 0.0301, 0.8017], ["O", 0.0361, 0.2462, 0.957], ["O", 0.7429, 0.1944, 0.7346], ["O", 0.9836, 0.9746, 0.6678], ["Lu", 0.6182, 0.0444, 0.763], ["O", 0.4576, 0.819, 0.6567], ["O", 0.3028, 0.9531, 0.8033], ["O", 0.2546, 0.8091, 0.7362], ["O", 0.2094, 0.2691, 0.4965], ["O", 0.9071, 0.7074, 0.691], ["O", 0.8739, 0.0014, 0.5792], ["O", 0.0019, 0.0081, 0.9552], ["O", 0.0815, 0.1937, 0.6582], ["O", 0.2513, 0.3235, 0.7066], ["O", 0.4737, 0.4962, 0.8955], ["O", 0.1274, 0.7731, 0.8114], ["O", 0.3144, 0.2086, 0.7954], ["O", 0.0906, 0.4259, 0.8063], ["Ta", 0.5871, 0.1735, 0.5305], ["O", 0.3763, 0.3927, 0.4584], ["Ta", 0.4378, 0.2973, 0.8275], ["O", 0.2913, 0.4807, 0.9486], ["O", 0.7444, 0.0981, 0.8115], ["O", 0.4579, 0.4579, 0.8097], ["O", 0.871, 0.3829, 0.4581], ["O", 0.2393, 0.994, 0.9511], ["Ta", 0.1494, 0.9043, 0.7772], ["Lu", 0.3222, 0.7325, 0.6165], ["Lu", 0.1241, 0.2456, 0.8271], ["O", 0.2566, 0.6874, 0.4871], ["O", 0.672, 0.6477, 0.8547], ["O", 0.2056, 0.3354, 0.5915], ["O", 0.7001, 0.5391, 0.6589], ["O", 0.7956, 0.1162, 0.6489], ["O", 0.4166, 0.2155, 0.5412], ["O", 0.4053, 0.7814, 0.8666], ["Ta", 0.8764, 0.8763, 0.7007], ["O", 0.7174, 0.5149, 0.9433], ["O", 0.7427, 0.8673, 0.6567], ["O", 0.5702, 0.0537, 0.6392], ["O", 0.8767, 0.0275, 0.8871], ["Ta", 0.8957, 0.0539, 0.8296], ["O", 0.0233, 0.8568, 0.737], ["Ta", 0.5183, 0.5405, 0.7592], ["Ta", 0.642, 0.5151, 0.8897], ["O", 0.2887, 0.6497, 0.6791], ["O", 0.3816, 0.8774, 0.457], ["O", 0.6971, 0.2272, 0.4884]]}, "structure_after_r2scan": {"lattice_angstrom": [[11.106, 0.0, 0.0], [0.0, 11.106, 0.0], [0.0, 0.0, 31.38]], "sites_fractional": [["Si", 0.0181, 0.907, 0.467], ["Ge", 0.2681, 0.2779, 0.4407], ["Si", 0.9809, 0.4743, 0.4415], ["Ge", 0.2884, 0.7643, 0.4346], ["Si", 0.4842, 0.9803, 0.4434], ["Ge", 0.7828, 0.2617, 0.4374], ["Si", 0.4851, 0.4799, 0.4335], ["Ge", 0.7741, 0.7727, 0.4394], ["Si", 0.1186, 0.3745, 0.3969], ["Ge", 0.3808, 0.1244, 0.4003], ["Si", 0.1226, 0.8723, 0.4026], ["Ge", 0.388, 0.6208, 0.3895], ["Si", 0.6312, 0.3696, 0.3972], ["Ge", 0.9082, 0.1067, 0.4027], ["Si", 0.6261, 0.8828, 0.3986], ["Ge", 0.8838, 0.623, 0.3983], ["Si", 0.9997, 0.2456, 0.3536], ["Ge", 0.2441, 0.0029, 0.3563], ["Si", 0.0058, 0.7505, 0.3546], ["Ge", 0.243, 0.4993, 0.3522], ["Si", 0.5032, 0.2488, 0.354], ["Ge", 0.7554, 0.01, 0.3554], ["Si", 0.5125, 0.7556, 0.352], ["Ge", 0.7477, 0.5032, 0.3536], ["Si", 0.1223, 0.125, 0.3097], ["Ge", 0.3778, 0.375, 0.3097], ["Si", 0.1223, 0.625, 0.3097], ["Ge", 0.3778, 0.875, 0.3097], ["Si", 0.6223, 0.125, 0.3097], ["Ge", 0.8778, 0.375, 0.3097], ["Si", 0.6223, 0.625, 0.3097], ["Ge", 0.8778, 0.875, 0.3097], ["Si", 0.0027, 0.0, 0.2654], ["Ge", 0.2472, 0.25, 0.2654], ["Si", 0.0027, 0.5, 0.2654], ["Ge", 0.2472, 0.75, 0.2654], ["Si", 0.5027, 0.0, 0.2654], ["Ge", 0.7472, 0.25, 0.2654], ["Si", 0.5027, 0.5, 0.2654], ["Ge", 0.7472, 0.75, 0.2654], ["Si", 0.1223, 0.375, 0.2212], ["Ge", 0.3778, 0.125, 0.2212], ["Si", 0.1223, 0.875, 0.2212], ["Ge", 0.3778, 0.625, 0.2212], ["Si", 0.6223, 0.375, 0.2212], ["Ge", 0.8778, 0.125, 0.2212], ["Si", 0.6223, 0.875, 0.2212], ["Ge", 0.8778, 0.625, 0.2212], ["Si", 0.0027, 0.25, 0.177], ["Ge", 0.2472, 0.0, 0.177], ["Si", 0.0027, 0.75, 0.177], ["Ge", 0.2472, 0.5, 0.177], ["Si", 0.5027, 0.25, 0.177], ["Ge", 0.7472, 0.0, 0.177], ["Si", 0.5027, 0.75, 0.177], ["Ge", 0.7472, 0.5, 0.177], ["Si", 0.1223, 0.125, 0.1327], ["Ge", 0.3778, 0.375, 0.1327], ["Si", 0.1223, 0.625, 0.1327], ["Ge", 0.3778, 0.875, 0.1327], ["Si", 0.6223, 0.125, 0.1327], ["Ge", 0.8778, 0.375, 0.1327], ["Si", 0.6223, 0.625, 0.1327], ["Ge", 0.8778, 0.875, 0.1327], ["Si", 0.0035, 0.9987, 0.0878], ["Ge", 0.2471, 0.2487, 0.0871], ["Si", 0.0013, 0.501, 0.0885], ["Ge", 0.2489, 0.7458, 0.0889], ["Si", 0.5004, 0.9989, 0.0896], ["Ge", 0.7507, 0.2483, 0.089], ["Si", 0.5037, 0.4981, 0.0891], ["Ge", 0.7486, 0.748, 0.0874], ["Si", 0.1182, 0.3748, 0.0436], ["Ge", 0.382, 0.1252, 0.0436], ["Si", 0.1212, 0.8684, 0.0444], ["Ge", 0.3816, 0.6195, 0.045], ["Si", 0.624, 0.3749, 0.0457], ["Ge", 0.88, 0.1232, 0.0433], ["Si", 0.6104, 0.8652, 0.0455], ["Ge", 0.8799, 0.6242, 0.0419], ["Si", 0.9708, 0.2785, 0.0023], ["Ge", 0.2771, 0.9669, 0.0048], ["Si", 0.0293, 0.7227, 0.0002], ["Ge", 0.2357, 0.5142, 0.9999], ["Si", 0.5277, 0.2336, 0.0031], ["Ge", 0.7156, 0.0168, 0.0082], ["Si", 0.4794, 0.7547, 0.9983], ["Ge", 0.7598, 0.4824, 0.9978], ["O", 0.2538, 0.2333, 0.936], ["O", 0.4623, 0.1529, 0.7147], ["O", 0.6554, 0.2748, 0.568], ["O", 0.2184, 0.8488, 0.6465], ["O", 0.3384, 0.0853, 0.6429], ["O", 0.1892, 0.679, 0.5746], ["Lu", 0.6122, 0.4202, 0.6084], ["O", 0.4804, 0.5675, 0.6239], ["O", 0.6906, 0.4522, 0.7578], ["O", 0.5053, 0.6865, 0.9545], ["Ta", 0.1239, 0.5904, 0.8146], ["O", 0.1511, 0.0228, 0.5874], ["O", 0.6964, 0.5738, 0.5721], ["O", 0.5185, 0.5749, 0.4725], ["O", 0.1269, 0.451, 0.6594], ["O", 0.9544, 0.767, 0.9593], ["O", 0.7315, 0.7031, 0.4893], ["O", 0.1368, 0.6345, 0.9831], ["O", 0.9663, 0.6225, 0.8353], ["Lu", 0.1405, 0.7021, 0.6965], ["O", 0.0273, 0.242, 0.5657], ["O", 0.5066, 0.8992, 0.7369], ["O", 0.0406, 0.0316, 0.495], ["O", 0.4584, 0.6827, 0.7747], ["Ta", 0.8329, 0.7256, 0.8261], ["O", 0.1303, 0.2231, 0.755], ["O", 0.4582, 0.4532, 0.715], ["Lu", 0.343, 0.4547, 0.6588], ["O", 0.8276, 0.7866, 0.8867], ["Ta", 0.459, 0.832, 0.8086], ["O", 0.2497, 0.5012, 0.526], ["Lu", 0.6383, 0.6874, 0.6355], ["O", 0.7957, 0.6782, 0.7709], ["O", 0.9009, 0.8767, 0.8144], ["Ta", 0.1211, 0.1077, 0.9318], ["O", 0.1326, 0.5846, 0.7494], ["O", 0.9077, 0.3369, 0.6344], ["O", 0.5863, 0.6598, 0.7097], ["O", 0.2969, 0.3322, 0.8587], ["O", 0.3747, 0.8512, 0.9874], ["Ta", 0.0295, 0.0805, 0.553], ["O", 0.9472, 0.2249, 0.8209], ["O", 0.5805, 0.2077, 0.7961], ["O", 0.4559, 0.4474, 0.5465], ["O", 0.6627, 0.0305, 0.5594], ["O", 0.6051, 0.9034, 0.8127], ["Ta", 0.0718, 0.3213, 0.6229], ["O", 0.95, 0.6518, 0.5487], ["Ta", 0.8756, 0.8951, 0.9281], ["Ta", 0.4856, 0.1629, 0.6554], ["Lu", 0.0934, 0.3981, 0.7305], ["O", 0.7344, 0.8141, 0.5797], ["O", 0.2323, 0.5889, 0.8579], ["Lu", 0.8109, 0.5581, 0.7141], ["O", 0.1032, 0.1102, 0.8738], ["O", 0.7106, 0.378, 0.8549], ["Ta", 0.7466, 0.9881, 0.611], ["O", 0.623, 0.1334, 0.9865], ["Ta", 0.2853, 0.1785, 0.7345], ["O", 0.449, 0.7117, 0.5531], ["Ta", 0.4051, 0.5925, 0.5173], ["Ta", 0.4442, 0.7677, 0.7091], ["Ta", 0.1154, 0.6508, 0.5225], ["Lu", 0.772, 0.2837, 0.796], ["O", 0.8673, 0.3686, 0.9868], ["O", 0.8746, 0.8809, 0.4639], ["O", 0.2194, 0.0293, 0.7139], ["Lu", 0.3715, 0.6443, 0.9062], ["O", 0.9034, 0.3835, 0.7172], ["Ta", 0.7853, 0.688, 0.545], ["O", 0.4499, 0.3112, 0.6298], ["Ta", 0.8055, 0.2549, 0.6794], ["Ta", 0.1759, 0.0084, 0.6503], ["Ta", 0.3656, 0.3392, 0.9167], ["O", 0.7994, 0.938, 0.7339], ["Ta", 0.3176, 0.3362, 0.54], ["O", 0.4737, 0.3096, 0.9639], ["O", 0.7425, 0.9368, 0.9593], ["O", 0.0473, 0.5396, 0.4811], ["O", 0.4937, 0.2523, 0.8824], ["O", 0.6511, 0.2835, 0.6621], ["O", 0.0765, 0.8035, 0.4989], ["O", 0.5359, 0.0471, 0.4842], ["O", 0.0856, 0.0253, 0.7984], ["O", 0.0316, 0.2315, 0.9589], ["O", 0.7625, 0.1901, 0.7322], ["O", 0.0101, 0.966, 0.663], ["Lu", 0.6468, 0.0336, 0.7604], ["O", 0.4835, 0.8107, 0.6526], ["O", 0.3328, 0.9453, 0.7983], ["O", 0.282, 0.8016, 0.732], ["O", 0.2247, 0.2611, 0.4961], ["O", 0.9321, 0.6992, 0.6885], ["O", 0.8961, 0.01, 0.5761], ["O", 0.0064, 0.9939, 0.9514], ["O", 0.1059, 0.1895, 0.6545], ["O", 0.2755, 0.3194, 0.7043], ["O", 0.4866, 0.4938, 0.8933], ["O", 0.1534, 0.7682, 0.807], ["O", 0.335, 0.1986, 0.7927], ["O", 0.1041, 0.4225, 0.8031], ["Ta", 0.6045, 0.1632, 0.5281], ["O", 0.3848, 0.3901, 0.4562], ["Ta", 0.4576, 0.286, 0.8257], ["O", 0.2944, 0.4846, 0.9458], ["O", 0.776, 0.0861, 0.8076], ["O", 0.4784, 0.4441, 0.8052], ["O", 0.8784, 0.3817, 0.458], ["O", 0.2438, 0.0051, 0.9512], ["Ta", 0.1766, 0.8996, 0.773], ["Lu", 0.3469, 0.7249, 0.6123], ["Lu", 0.1436, 0.2419, 0.8237], ["O", 0.2715, 0.683, 0.4854], ["O", 0.6908, 0.6312, 0.8511], ["O", 0.2334, 0.3395, 0.5918], ["O", 0.724, 0.5302, 0.6561], ["O", 0.8194, 0.1084, 0.648], ["O", 0.4363, 0.2124, 0.5387], ["O", 0.4266, 0.7739, 0.8615], ["Ta", 0.9031, 0.8692, 0.6968], ["O", 0.7225, 0.5097, 0.9422], ["O", 0.7695, 0.8607, 0.6533], ["O", 0.5971, 0.0466, 0.6377], ["O", 0.8784, 0.0218, 0.8849], ["Ta", 0.926, 0.0496, 0.8295], ["O", 0.0511, 0.8514, 0.7328], ["Ta", 0.5414, 0.5283, 0.7554], ["Ta", 0.6565, 0.5032, 0.887], ["O", 0.3144, 0.6422, 0.6752], ["O", 0.3871, 0.8764, 0.4561], ["O", 0.7121, 0.2177, 0.4861]]}, "definitions": "The barrier for holes is the channel's valence edge less the insulator's, and that for electrons is the insulator's conduction edge less the channel's. By our own rule, the glass's valence edge passes over one filled level for every 20 anions, which in oxides usually puts it 0.2 to 0.7 eV under the highest, and with nitrogen can put it further. Its conduction edge passes over up to as many empty levels that are spread over fewer than ten atoms.", "run_times": ["r²SCAN and HSE06 on the channel's crystal in our DFT code (8 atoms): 40 s on 16 vCPUs (AMD EPYC).", "melt, quench and vibrations of the glass with PET-MAD, 5 runs (96 atoms): 981 to 3,598 s each on 4 vCPUs (AMD EPYC, Intel Xeon).", "r²SCAN relaxation of the glass in our DFT code, 5 runs (96 atoms): 207 to 606 s each on 16 vCPUs (AMD EPYC, Intel Xeon).", "levels of the glass in our DFT code, once with HSE06 and twice with dielectric-dependent PBE0, 5 runs (96 atoms): 291 to 704 s each on 16 vCPUs (AMD EPYC, Intel Xeon).", "melt and quench of the insulator on the channel with PET-MAD, 10 runs (219 atoms): 539 to 1,274 s each on 16 vCPUs (Intel Xeon).", "r²SCAN relaxation of the stack in our DFT code, 10 runs (219 atoms): 203 to 470 s each on 16 vCPUs (AMD EPYC, Intel Xeon).", "melt, quench and vibrations of the glass with PET-MAD, with no result as it passed its time limit: 14,404 s on 4 vCPUs (Intel Xeon)."]}